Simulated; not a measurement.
{"formula": "Ca2Pt3CuGa4", "space_group": "P-4m2", "property": "optical response and colour of a metal", "method": {"name": "r²SCAN", "program": "dft", "known_error": "In our tests on 21 metals, its reflectance near 633 nm missed the measured one by 4 percentage points in the median, but by 19 to 28 in copper, TiN and AuAl₂, and in an earlier test by 38 in VN."}, "notes": ["The spectrum is that of independent particles, without local fields or spin–orbit coupling. The free electrons' damping isn't calculated, but taken as 0.1 eV. The transitions between bands are smeared by 0.1 eV, and their lifetimes, which would smooth peaks and dips, are left out.", "A reflectance is a flat surface's at normal incidence, and the colour is that of its mirror reflection in daylight. They and ε are means over polarisations. The film is free-standing and has that mean ε, and the sunlight is AM1.5G. The sphere is far smaller than the wavelength, and a value for a range is a mean over photon energy.", "The lowest plasmon is taken as the first energy at which ε₁ rises through zero with an ε₂ under 2, or under 5 if that zero is sharp. The strongest peak of energy loss can lie far higher. Over 8 eV ε₁ often grazes zero, so the plasmon can be many eV wide, and another zero could have counted. Its energy hasn't been tested against measurement."], "structure": {"cell": {"a": 4.218, "c": 10.414}, "sites": [["Ca", "2g", 0, 0.5, 0.2469], ["Pt", "1a", 0, 0, 0], ["Pt", "2g", 0, 0.5, 0.6357], ["Cu", "1b", 0.5, 0.5, 0], ["Ga", "1c", 0.5, 0.5, 0.5], ["Ga", "1d", 0, 0, 0.5], ["Ga", "2g", 0, 0.5, 0.874]], "relaxed_in": "r²SCAN", "starting_structure": "a calculated one from the Alexandria database"}, "values": {"unscreened_plasma_energy_of_free_electrons_eV": 4.87, "least_unscreened_plasma_energy_over_polarisations_eV": 3.75, "polarisation_of_plasmon_and_onset": "across c", "lowest_plasmon_eV": 13.82, "interband_onset_eV": null, "reflectance_percent": {"450 nm": 58, "550 nm": 67, "633 nm": 71, "650 nm": 72}, "permittivity_at_633_nm": {"ε1": -14, "ε2": 13}, "interband_ε2": {"0.5 eV": 103, "0.75 eV": 66, "1 eV": 43, "1.25 eV": 29, "1.5 eV": 21, "2 eV": 12, "3 eV": 5.9, "5 eV": 6.3}, "plasmonic_quality_−ε1/ε2_at_633_nm": 1.1, "colour_CIELAB": {"L*": 85, "a*": 0, "b*": 8, "C*": 8}, "sunlight_absorbed_by_an_opaque_piece_percent": 29, "daylight_through_a_10_nm_film_percent": 36, "width_of_hyperbolic_range_eV": 0.0, "absorption_of_a_small_sphere_in_water_um2_per_um3": {"400 to 700 nm": 28, "700 to 1350 nm": 3.7}, "mean_interband_ε2_from_800_to_2500_nm": 49}, "ground_state": {"method": "r²SCAN", "program": "dft", "energy_above_hull_meV_per_atom": 13, "magnetic_order": "none"}, "notes_on_the_results": {"notes": ["The free electrons' plasma energy is 4.87 eV (5.3 across c and 3.7 along c). The plasmon is given for light polarised across c, where the crystal conducts best. That polarisation's ε₁ first rises through zero at 4.47 eV, but with an ε₂ of 4.3 that is too damped to count as a plasmon. With such a loss a zero counts only if its width is under a fifth of its energy, and this one's width is 2.24 eV. The lowest zero that is sharp, or has little loss, is the plasmon at 13.82 eV.", "Up to 8 eV, the mean ε₂ of the transitions between bands has a local peak of 6.4 at 5.3 eV. For light polarised across c, the ε₂ of the transitions between bands is already over 1 at 0.3 eV, the lowest energy that is looked at, so no onset is given. A clear window, in which it stays under 1 just above the plasmon, is looked for only where the plasmon lies under 5 eV.", "At 633 nm, by axis, ε is −9.9 + 11i across c and −21 + 15i along c. Depending on the polarisation, it reflects 67% across c and 79% along c, a contrast of 13 points by the unrounded values.", "Between 0.5 and 5 eV, a small sphere of it in water absorbs with its most prominent peak at 4.23 eV, where its cross-section for each volume is 67 μm² per μm³ and ε is −0.89 + 4.6i for the polarisation that absorbs most. The sphere's plasmon needs ε₁ near −3.5 and a small ε₂.", "From 3.66 eV to 4.28 eV, ε₁ is negative for one polarisation and positive for another, and that is the widest of several such stretches. But to count as hyperbolic it has to be larger in size than ε₂ in both, and no such range is 0.05 eV wide. Within that stretch it comes nearest at 3.80 eV, where ε is −1.8 + 5.8i across c and 0.29 + 6.3i along c."]}, "run_times": {"this_property": ["r²SCAN single point with independent-particle optics (10 atoms, 300 k-points, 75-point k-mesh for the optics, 158 bands, k·p interpolation between the k-points): 83 s on 4 vCPUs (AMD EPYC)."]}}